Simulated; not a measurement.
{"formula": "Sr5InGe2", "space_group": "I4/mcm", "property": "surface energy and work function", "of": {"face": "(1 0 1)", "termination": "half a plane of Sr, with half a plane of In at 0.45 Å, half a plane of Sr at 0.89 Å and Ge at 1.47 Å beneath it as cut"}, "method": {"name": "r²SCAN on a slab", "program": "dft", "known_error": "In our r²SCAN tests on four faces of Fe and Ni, work functions were 0.25 to 1.0 eV too low, and Fe's mean surface energy matched measurement; other magnets' are untested."}, "notes": ["The slab was started in the crystal's magnetic order, and no other was tried at the face.", "The surface stress is rough: in our test on one face of a metal, it went from 0.8 to 1.9 N/m with the mesh and the thickness.", "The moments are sizes, for each element's outermost atoms, however deep those lie. Each is within a sphere whose radius is about 0.4 of its atom's shortest bond, so a change in that bond at the face changes the value by that alone.", "The cut isn't flat, but goes round some atoms.", "The slab is bare and stoichiometric. A learned potential (PET-OMat) chose its cut and starting positions, from which r²SCAN relaxed it. A reconstruction may have been missed, and no other thickness was tried."], "caution": "The crystal's structure or ground state is in some doubt; see the notes after the results.", "values": {"surface_energy_J_per_m2": 0.71, "work_function_eV": 2.78, "tensile_surface_stress_averaged_over_directions_N_per_m": 0.1, "outer_atoms_move_out_from_slab_middle_A": {"Sr": -0.14}, "moment_within_spheres_of_topmost_atoms_μB": {"In": 0.41}, "their_moment_within_spheres_in_the_crystal_μB": {"In": 0.38}}, "structure": {"cell": {"a": 8.318, "c": 16.331}, "sites": [["Sr", "4c", 0, 0, 0], ["Sr", "16l", 0.1755, 0.6755, 0.1346], ["In", "4a", 0, 0, 0.25], ["Ge", "8h", 0.3881, 0.8881, 0]], "relaxed_in": "r²SCAN", "starting_structure": "a calculated one from the Alexandria database", "slab": {"atoms": 64, "thickness_A": 14.8, "surface_cell": {"a": 8.32, "b": 18.33, "gamma": 90.0}}}, "ground_state": {"method": "r²SCAN", "program": "dft", "energy_above_hull_meV_per_atom": 18, "magnetic_order": "antiferromagnetic"}, "notes_on_the_results": {"notes": ["The cut breaks 9.2 Sr–Ge (3.29 to 3.36 Å), 7.9 Sr–Sr (3.77 to 4.16 Å) and 6.6 Sr–In (3.60 to 4.08 Å) bonds per nm², for the two new faces together.", "Another cut of this face gives 0.72 J/m².", "The remaining notes are on the crystal's structure and ground state.", "DFT often gives a metal weak moments that the real one lacks, so this one's may not be real."]}, "run_times": {"this_property": ["The learned potential PET-OMat, first guess at the structure, which DFT may not use (32 atoms): 8 s on 4 vCPUs (AMD EPYC).", "The learned potential PET-OMat, screening and relaxations of candidate slabs, 3 runs (at most 96 atoms): from 59 s (1 face) to 3.5 min (10 faces) on 16 vCPUs, summing to 5.5 min.", "r²SCAN relaxation in a fixed cell, 4 runs (spin-polarised, cell with vacuum): from 57 s (32 atoms, 25 k-points, 5 steps) to 19 min (64 atoms, 10 k-points, 6 steps) on 16 vCPUs, summing to 33 min.", "r²SCAN relaxation in a fixed cell, 3 runs (96 atoms, 8 k-points, spin-polarised, cell with vacuum): from 8.7 min (6 steps) to 18 min (5 steps) on 32 vCPUs (Intel Xeon), summing to 44 min.", "r²SCAN single point, 8 runs (spin-polarised): from 91 s (32 atoms, 189 k-points) to 25 min (96 atoms, 15 k-points, cell with vacuum) on 16 vCPUs, summing to 73 min.", "r²SCAN single point (96 atoms, 15 k-points, spin-polarised, cell with vacuum): 10 min on 32 vCPUs (Intel Xeon).", "Together these used 59 vCPU-hours.", "These runs were for 6 cuts of its faces together."]}}